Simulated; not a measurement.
{"step": "SiBrI2* → SiI2* + Br*", "face": "C54-TiSi₂(131)", "about": "Part of a network of reactions for the thermal atomic layer deposition of TiSi2 on itself. The slab was cut from the crystal at rev-vdW-DF2's lattice (a = 4.805, b = 8.267, c = 8.541 Å), and is 7.5 Å thick, with its lowest 50% of atoms held and Si and Ti outermost. In rev-vdW-DF2 its surface energy is 10% above that of the lowest face that was tried, (111), at chemical potentials midway between those of the film's equilibria with its two neighbouring solids. In rev-vdW-DF2's tests of this slab with Cl, CO and an adatom, a finer k-mesh than the energies' moved an energy of adsorption by up to 0.01 eV (0.8%), a wider cell (where the site was the same) by 0.008 eV (0.5%), and more held layers by 0.01 eV (0.7%), where the percentages are of those energies' mean size. By rev-vdW-DF2's static energies this ending would take up more Si even at the film's Si-poor limit, so a lone fragment here binds to a face that would probably be partly covered. The film is taken to be this form of the crystal, though it may grow in another, or be amorphous.", "method": "Plane-wave PAW DFT in our DFT code. rev-vdW-DF2 made the structures and vibrations, from starts that learned potentials proposed, and r²SCAN+rVV10, optB88-vdW and RPBE are single points on those structures. optB88-vdW is close kin to rev-vdW-DF2, so their agreement shows little, and RPBE has no dispersion, so it binds large fragments too weakly. A star marks what is adsorbed. Each fragment is alone in its cell on a clean face, where a film that grows is crowded and rough. Energies are electronic, with no zero-point energy unless they say so. The slab is Ti24Si48, with its lowest 36 atoms held, in a cell of 1.11 nm² by 25 Å, with a dipole correction. Its k-mesh is 2×2 shifted for structures and 3×3 shifted for energies, which are extrapolated from a Gaussian smearing of 0.2 eV. Each energy had a search for lower electronic states. rev-vdW-DF2's also tested for a magnet, and the other methods have spin only where it found one. Wavenumbers are with the slab held still, so by the reduced mass the stretch of a bond to one of its atoms is too low, by up to about half where that atom is much the lighter. Reactants and products are each at their lowest found, and apart, from runs that aren't among those timed here. Atoms count as bonded within 1.22 times the sum of their covalent radii plus 0.1 Å, and hollows of different stacking aren't told apart.", "search": "The learned potential PET-MAD began 36 scans and 80 guesses with the bonds half made, and refined the lowest, which it also tried at 24 other places. Another learned potential climbed from 32 copies of the lowest tops. DFT tried 3 of the lowest paths, and a lower one may exist. Moves between sites and conformers are taken to be faster than the step. One calculator jumped between all these structures, which is the likely cause of any warning on its trajectory's energy.", "known_errors": ["Against 15 barriers of small molecules on Ru, Rh, Ir and NiAl, derived from measurements (three are those of functionals that match molecular beams, one of them RPBE), the mean absolute error was 0.41 eV (46% of the mean size) in rev-vdW-DF2, 0.50 (55%) in r²SCAN+rVV10, 0.35 (39%) in optB88-vdW and 0.16 (18%) in RPBE. On average rev-vdW-DF2 put the 7 from the gas 0.56 eV (77%) too low, the 5 splittings on the surface 0.29 eV (31%) too low and the 3 recombinations 0.28 eV (22%) too high. In rev-vdW-DF2, 29 differences between them of over 0.2 eV (0.87 on average) were 58% off, and 86% had the right sign. So rev-vdW-DF2 missed our pass mark (0.2 eV and 25%, with differences under 50% off and 85% right in sign). RPBE met it. Trends between faces are barely tested. No measured case had a halogen, a precursor or a large ligand, or was on Mo or a silicide.", "A random 162 steps were searched again on PET-MAD alone, about three times as hard and from another seed. In rev-vdW-DF2 its top was over 0.1 eV lower (about 14% of a typical barrier) in 24, and that much higher in 11. Only 10 of the lower ones were converged saddles that lead to the products, and those were at most 0.5 eV lower.", "As a test of the program alone, VASP made r²SCAN+rVV10 single points on the same structures for 1099 steps of smaller fragments without spin. Its barriers differed from our DFT code's by a mean 0.004 eV (0.6% of their mean size), and by at most 0.03."], "outcome": "The top is a saddle that was converged on DFT's forces, with a negative curvature along its mode. DFT relaxations from its two sides gave the structures before and after it. Those could stop at 0.05 eV/Å, so either may be a shelf and no true minimum.", "top_above_the_reactants_eV": {"rev-vdW-DF2": 0.15, "r²SCAN+rVV10": 0.18, "optB88-vdW": 0.13, "RPBE": 0.14, "range": "0.05 eV, 33% of their mean size (0.05 eV without RPBE)"}, "reaction_energy_eV": {"rev-vdW-DF2": -0.39, "r²SCAN+rVV10": -0.48, "optB88-vdW": -0.47, "RPBE": -0.55, "range": "0.16 eV, 34% of their mean size (0.09 eV without RPBE)", "signs": "agree"}, "rates": {"about": "By transition-state theory, at kT/h over the highest in free energy of the top and the two sides, with no tunnelling, diffusion or count of equivalent paths. Where two fragments meet, a constant is per site, and is to be multiplied by both coverages. The adsorbate's atoms vibrate harmonically on a rigid slab, with imaginary modes and those under 50 cm⁻¹ raised to that, which understates the entropy of what is loosely bound.", "°C": [200, 300, 400], "forward": {"rev-vdW-DF2_zero_point_change_to_the_top_eV": -0.01, "rev-vdW-DF2_prefactor_over_the_top_at_300_°C_per_s": "2.3e+12", "log10_rate_constant_per_s": {"rev-vdW-DF2": [10.8, 11.1, 11.3], "r²SCAN+rVV10": [10.5, 10.9, 11.1], "optB88-vdW": [11.0, 11.3, 11.5], "RPBE": [10.9, 11.2, 11.4], "range": [0.5, 0.4, 0.4], "range_without_RPBE": [0.5, 0.4, 0.4]}}, "backward": {"rev-vdW-DF2_zero_point_change_to_the_top_eV": -0.01, "rev-vdW-DF2_prefactor_over_the_top_at_300_°C_per_s": "2.5e+12", "log10_rate_constant_per_s": {"rev-vdW-DF2": [6.7, 7.7, 8.5], "r²SCAN+rVV10": [5.5, 6.8, 7.6], "optB88-vdW": [6.1, 7.2, 8.0], "RPBE": [5.1, 6.4, 7.3], "range": [1.6, 1.3, 1.2], "range_without_RPBE": [1.2, 0.9, 0.9]}}}, "in_rev-vdW-DF2": {"apart": {"SiBrI2*": "Si to 1 Si and 2 Ti; I to 1 Ti (×2)", "Br*": "Br to 1 Ti", "SiI2*": "Si to 1 Si and 1 Ti; I to 1 Ti"}, "along_the_path": {"before": {"eV_against_the_top_on_the_structures_mesh": -0.02, "parting_Br1–Si2_Å": 2.54, "bonded": "Br to 1 Ti; Si to 1 Si and 2 Ti; I to 1 Ti"}, "top": {"eV_against_the_top_on_the_structures_mesh": 0.0, "parting_Br1–Si2_Å": 2.88, "bonded": "Br to 1 Ti; Si to 1 Si and 2 Ti; I to 1 Ti"}, "after": {"eV_against_the_top_on_the_structures_mesh": -0.41, "parting_Br1–Si2_Å": 5.16, "bonded": "Br to 1 Ti; Si to 1 Si and 1 Ti; I to 1 Ti"}}, "at_the_top": {"bonds_to_the_slab_Å": {"Br1–Ti(s)": [2.54], "Si2–Ti(s)": [2.48, 3.16], "Si2–Si(s)": [2.88], "I3–Ti(s)": [2.74]}, "own_bonds_Å": {"Br1–Si2": 2.88, "Si2–I3": 2.8, "Si2–I4": 2.49}, "bader_charge_e": -0.84, "bader_charges_e": {"Br1": -0.54, "Si2": 0.51, "I3": -0.41, "I4": -0.41}, "work_function_eV": {"clean": 4.38, "with_it": 4.82}, "d_band_centre_of_the_bonded_atoms_when_clean_eV": 1.04, "largest_move_of_a_slab_atom_Å": 0.14, "wavenumbers_cm-1": "66i 21 29 34 57 71 79 101 107 152 187 362", "structure_Å": "Br1 0.00 0.00 2.37; Si2 2.81 0.16 1.77; I3 2.61 2.77 2.76; I4 3.57 -0.95 3.86; Ti(s) -0.98 -0.42 0.07; Ti(s) 3.52 -0.17 -0.59; Ti(s) 2.64 2.78 0.02; Si(s) 1.48 -1.59 -0.10"}}, "run_times": ["a search for a fragment's poses with the learned potential PET-MAD (76 atoms): 421 s on 16 vCPUs (Intel Xeon).", "a search for a step's saddles with the learned potential PET-MAD (76 atoms): 2,475 s on 16 vCPUs (Intel Xeon).", "rev-vdW-DF2 search for a saddle and its ends in our DFT code, with the learned potential PET-MAD choosing the steps, 2 runs (76 atoms): 493 to 624 s each on 16 vCPUs (Intel Xeon).", "rev-vdW-DF2 relaxation of a slab in our DFT code (72 atoms): 31 s on 16 vCPUs (AMD EPYC).", "rev-vdW-DF2 single point on a slab in our DFT code, with a search for lower electronic states, 3 runs (72 to 76 atoms): 14 to 344 s each on 16 vCPUs (AMD EPYC).", "r²SCAN+rVV10 single point on a slab in our DFT code, with a search for lower electronic states, 2 runs (72 to 76 atoms): 104 to 314 s each on 16 vCPUs (AMD EPYC, Intel Xeon).", "optB88-vdW single point on a slab in our DFT code, with a search for lower electronic states, 2 runs (72 to 76 atoms): 26 to 31 s each on 16 vCPUs (AMD EPYC).", "RPBE single point on a slab in our DFT code, with a search for lower electronic states, 2 runs (72 to 76 atoms): 26 to 40 s each on 16 vCPUs (AMD EPYC, Intel Xeon).", "searches for saddles and their ends with a learned potential, and not DFT (76 atoms): 27 s on one shared H100.", "rev-vdW-DF2 force constants of an adsorbate by finite differences in our DFT code (76 atoms): 509 s on 16 vCPUs (Intel Xeon)."]}